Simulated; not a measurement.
{"formula": "LaAg3S3", "space_group": "R-3", "property": "band gap", "method": {"name": "HSE06, without phonons or spin–orbit coupling, but for the values that name the coupling", "program": "dft", "known_error": "In our tests on 80 compounds of Cu or Ag, HSE06 missed the measured gap by 0.35 eV on average, and was usually too narrow."}, "values": {"band_gap_eV": 2.25, "gap_type": "direct", "valence_top_at": "Γ", "conduction_bottom_at": "Γ", "least_direct_gap_eV": 2.25, "band_gap_with_spin_orbit_eV": 2.24}, "structure": {"cell": {"a": 7.349, "c": 20.6}, "sites": [["Ag", "18f", 0.0022, 0.3215, 0.1234], ["La", "6c", 0, 0, 0.3337], ["S", "18f", 0.0016, 0.348, 0.9212]], "relaxed_in": "r²SCAN", "starting_structure": "a calculated one from the Alexandria database"}, "ground_state": {"method": "r²SCAN", "program": "dft", "energy_above_hull_meV_per_atom": 37, "band_gap_eV": 1.66, "magnetic_order": "none"}, "notes_on_the_results": {"notes": ["The gap with spin–orbit coupling is HSE06's, less the 0.01 eV that the coupling takes from the gap in r²SCAN on this structure."]}, "run_times": {"this_property": ["HSE06 single point with band energies (14 atoms, 3×3×3 k-mesh, bands at 3 k-points): 25 s on 16 vCPUs (AMD EPYC).", "r²SCAN+SOC single point with band energies (14 atoms, 3×3×3 k-mesh, with a search for the band edges over many further k-points): 13 s on 16 vCPUs (AMD EPYC).", "Together these used 10 vCPU-minutes.", "Of these, the runs added for a study of the band edges with spin–orbit coupling (methods run: r²SCAN+SOC) used 3.5 vCPU-minutes.", "A calculation may also rest on runs that weren't added for it."]}}